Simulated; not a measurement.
{"formula": "BaCaIn2Cl6", "space_group": "R3", "property": "effective masses", "method": {"name": "r²SCAN+rVV10 without spin–orbit coupling or phonons, as the bare bands' conductivity masses, averaged over each edge's carriers at 300 K", "program": "The DFT code and BoltzTraP2 26.3.1", "known_error": "In our tests against HSE06 with spin–orbit coupling, r²SCAN's mean masses were 8% off for the electrons of 12 semiconductors and 13% off for the holes of nine, which were mostly too light."}, "notes": ["A carrier's mass is the harmonic mean over directions.", "The distance to the next band is the least at one k-point, among the states within 0.1 eV of the edge.", "Spin–orbit coupling on its heavy atoms can change the masses markedly.", "Coordinates of k are in the reciprocal axes of the conventional cell.", "The remaining notes are on the crystal's structure and ground state.", "The gap of a halide in r²SCAN+rVV10 is typically 25 to 35% too narrow, by our tests."], "caution": "The crystal's structure or ground state is in some doubt; see the notes after the results.", "structure": {"cell": {"a": 7.941, "c": 16.888}, "sites": [["Ba", "3a", 0, 0, 0], ["Ca", "3a", 0, 0, 0.4811], ["In", "3a", 0, 0, 0.2446], ["In", "3a", 0, 0, 0.7521], ["Cl", "9b", 0.0782, 0.3439, 0.5475], ["Cl", "9b", 0.0845, 0.6793, 0.0379]], "relaxed_in": "r²SCAN+rVV10", "starting_structure": "a calculated one from the Alexandria database"}, "values": {"electron_mass_mₑ": 1.0, "electron_masses_by_direction_mₑ": {"in the ab plane": 1.3, "along c": 0.73}, "electron_density_of_states_mass_mₑ": 3.0, "effective_density_of_conduction_states_at_300_K_per_cm3": 1.3e+20, "conduction_bottom_at": "zone-boundary point k = (0, 0.5, 1)", "distance_to_the_next_conduction_band_eV": 0.29, "hole_mass_mₑ": 2.5, "hole_masses_by_direction_mₑ": {"in the ab plane": 2.9, "along c": 2.0}, "hole_density_of_states_mass_mₑ": 2.6, "effective_density_of_valence_states_at_300_K_per_cm3": 1e+20, "valence_top_at": "zone-boundary point k = (0, 0, 1.5)", "distance_to_the_next_valence_band_eV": 0.18}, "ground_state": {"method": "r²SCAN+rVV10", "program": "dft", "energy_above_hull_meV_per_atom": 85, "magnetic_order": "none"}, "notes_on_the_results": {"notes": ["The remaining notes are on the crystal's structure and ground state.", "The crystal's relaxation moved far from the starting structure."]}, "run_times": {"this_property": ["r²SCAN+rVV10 single point with band energies (10 atoms, 50 k-points, bands at 30 k-points): 19 s on 4 vCPUs (Intel Xeon).", "r²SCAN+rVV10 single point with band energies, 4 runs (10 atoms, 50 k-points): from 17 s to 51 s (both of those: bands at 320 k-points) on 16 vCPUs, summing to 2.2 min.", "BoltzTraP2, band interpolation and Boltzmann transport (10 atoms, 4 bands, 487 irreducible k-points): 5 s on 4 vCPUs (AMD EPYC).", "Together these used 37 vCPU-minutes."]}}